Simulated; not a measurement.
{"formula": "YTiRuSi2", "space_group": "I-4m2", "property": "orbital make-up of the electronic states", "method": {"name": "r²SCAN, with Löwdin's projections of the states", "program": "our DFT code", "known_error": "In our tests on 61 crystals, our DFT code and VASP agreed within 0.05 eV on a centre and 1 point on a share nine times in ten, but another choice of orbitals often changes a share by 10 to 60% of itself, and typically moves a centre by 0.1 eV, or by 0.3 for an early metal's d and 0.7 for a metal's p."}, "notes": ["Our DFT code projects the states on free atoms' orbitals, made orthogonal by Löwdin's method, and our own script averages over energy, so counts and shares are approximate.", "A shell's centre is the mean energy of the middle 80% of its filled states, over all its element's atoms, and its marks are the means around their 10% and 90% points. Its count includes its share of the bonds, so a formally empty shell has one too.", "Energies are from the Fermi level, and states are counted down to −12 eV, or −17 for Y 4d, Ti 3d and Si 3p. A shell may have gaps between its marks, so its centre is a mean and needn't be a level. Weight in a distant band can pull a mark far out, and the centre too.", "Densities of states are of both spins, and are converged to about 5%, except beside narrow peaks and in dips. Those at the Fermi level are averaged over about 0.1 eV, so beside a steep edge they take in its tail.", "The rest of the states lies in shells that aren't named, such as most elements' outer s, or in no orbital, as between the atoms. Most metals' empty p shells aren't projected on, so their neighbours' counts and shares take in part of that weight.", "The d shell of Y is wide enough to take in part of the neighbours' states, so its weight in the filled states and at the Fermi level can be too high."], "structure": {"cell": {"a": 3.982, "c": 10.809}, "sites": [["Y", "2a", 0, 0, 0], ["Ti", "2c", 0, 0.5, 0.25], ["Ru", "2d", 0, 0.5, 0.75], ["Si", "4e", 0, 0, 0.3885]], "relaxed_in": "r²SCAN", "starting_structure": "a calculated one from the Alexandria database"}, "values": {"filled_shells": {"Y 4d": {"electrons_per_atom": 2.1, "centre_eV": -2.49, "lower_mark_eV": -7.4, "upper_mark_eV": -0.3}, "Ti 3d": {"electrons_per_atom": 2.9, "centre_eV": -1.91, "lower_mark_eV": -4.9, "upper_mark_eV": -0.3}, "Ru 4d": {"electrons_per_atom": 7.4, "centre_eV": -2.45, "lower_mark_eV": -4.5, "upper_mark_eV": -0.8}, "Si 3p": {"electrons_per_atom": 3.0, "centre_eV": -3.17, "lower_mark_eV": -5.7, "upper_mark_eV": -1.1}}, "states_at_the_fermi_level_per_eV_per_atom": 0.32, "mean_states_per_eV_per_atom_in_ranges_from_the_fermi_level": {"−1.5 to 0 eV": 0.7, "−0.3 to 0 eV": 0.68, "0 to 0.3 eV": 0.2, "0 to 1.5 eV": 0.67}, "shares_at_the_fermi_level_percent": {"Ti 3d": 31, "Ru 4d": 28, "Y 4d": 17, "Si 3p": 14, "the rest": 9}, "states_at_the_fermi_level_per_eV_per_atom_of_its_element": {"Y 4d": 0.28, "Ti 3d": 0.5, "Ru 4d": 0.46, "Si 3p": 0.12}}, "ground_state": {"method": "r²SCAN", "program": "our DFT code", "energy_above_hull_meV_per_atom": 24, "magnetic_order": "none"}, "notes_on_the_results": {"notes": ["Within 1.5 eV of the Fermi level the density of states, per eV and atom and averaged over about 0.1 eV, is highest (1.32) at +1.15 eV. Within 1.5 eV of the Fermi level it is lowest (0.18) at +0.30 eV."]}, "run_times": {"this_property": ["Our DFT code, r²SCAN single point with density of states (5 atoms, 10×10×10 k-mesh, 18×18×18 k-mesh for the density of states): 18 s on 16 vCPUs (AMD EPYC)."]}}